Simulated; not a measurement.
{"formula": "CrPS4", "space_group": "C2/m", "property": "one free layer's structure and bands, and the energy to peel it off the crystal", "method": {"name": "r²SCAN+rVV10, with HSE06 for the gap that is marked so", "program": "dft", "known_error": "Layers with moments or a Hubbard U are all but untested against measurement, and in our tests of r²SCAN+rVV10 on others its exfoliation energies lay within the wide scatter of measurements for three crystals and 35% under the one measurement for a fourth, the gaps of 11 monolayers were on average a fifth narrower than tunnelling spectra give on a substrate (which itself narrows them), and the ionisation energies of three dichalcogenides were within 0.15 eV of the usual values on a substrate, so that with the narrow gaps their affinities came out 0.4 to 0.6 eV too large, while wide-gap BN's ionisation energy was 1.5 eV too small. Those tests were all without HSE06."}, "notes": ["The gap is called direct or indirect in the zone of the layer's magnetic cell.", "Here k is in the reciprocal vectors of the layer's cell.", "The layer's values leave out spin–orbit coupling.", "The free layer keeps the order of spins that it has within the crystal, and no other was tried.", "The shortest contact between the crystal's layers is S–S.", "The layer was relaxed with about 14 Å of vacuum between its images, keeping its symmetry, and wasn't tested for distortions or unstable vibrations. Its cell is converged to about 0.3% by its stress, with any steps made between relaxations in fixed cells.", "The space group and the ground state are the bulk crystal's, as are the sizes of the errors in the later notes, though their warnings about the method hold for the layer too.", "The remaining notes are on the crystal's structure and ground state.", "A crystal with this formula and space group has been made, but this one began from another, predicted structure, and needn't have the same arrangement of atoms.", "r²SCAN+rVV10 can choose the wrong magnetic order, or give one to a crystal that really has none."], "caution": "Some of these results are doubtful; see the notes after them.", "structure": {"free_layer": {"layer_group_in_its_standard_setting": "p2/m11", "cell": {"a": 6.553, "b": 6.678, "gamma": 119.38}, "columns": ["element", "x", "y", "height_Å", "moment_within_its_sphere_μB"], "atoms": [["Cr", 0.0, 0.0, 0.0, 2.48], ["Cr", 0.5, 0.0, 0.0, -2.48], ["P", 0.0, 0.5, 0.0, 0.0], ["P", 0.5, 0.5, 0.0, 0.0], ["S", 0.168, 0.336, -1.305, -0.09], ["S", 0.668, 0.336, -1.305, 0.09], ["S", 0.1546, 0.8092, -1.298, 0.0], ["S", 0.6546, 0.8092, -1.298, 0.0], ["S", 0.3454, 0.1908, 1.298, 0.0], ["S", 0.8454, 0.1908, 1.298, 0.0], ["S", 0.332, 0.6641, 1.305, 0.09], ["S", 0.832, 0.6641, 1.305, -0.09]], "relaxed_in": "r²SCAN+rVV10"}, "bulk_crystal": {"cell": {"a": 12.654, "b": 3.284, "c": 5.821, "beta": 115.23}, "sites": [["Cr", "2a", 0, 0, 0], ["P", "2d", 0, 0.5, 0.5], ["S", "4i", 0.1145, 0, 0.7699], ["S", "4i", 0.3872, 0, 0.7042]], "relaxed_in": "r²SCAN+rVV10", "starting_structure": "a calculated one from the Alexandria database"}}, "values": {"exfoliation_energy_meV_per_Å2": 19.1, "exfoliation_energy_meV_per_atom": 61, "exfoliation_energy_from_a_better_stacking_meV_per_Å2": 19.4, "layer_band_gap_eV": 0.37, "layer_gap_is_direct": null, "layer_least_direct_gap_eV": 0.39, "layer_least_direct_gap_at": "Γ", "layer_band_gap_hse06_eV": 0.75, "layer_ionisation_energy_eV": 5.88, "layer_electron_affinity_eV": 5.51, "layer_magnetic_order": "antiferromagnetic", "layer_thickness_between_outermost_nuclei_Å": 2.61, "layer_strain_when_freed_percent": {"least": -0.2, "greatest": 0.0}, "layer_spacing_in_the_crystal_Å": 5.72, "shortest_contact_between_layers_Å": 3.63}, "ground_state": {"method": "r²SCAN+rVV10", "program": "dft", "energy_above_hull_meV_per_atom": 100, "magnetic_order": "antiferromagnetic"}, "notes_on_the_results": {"notes": ["By an estimate from runs of rigid layers, the crystal would gain 0.3 meV/Å² by sliding its layers to another stacking.", "The layer's gap comes out indirect, with its valence top at Γ and its conduction bottom at a point near k = (0.13, −0.05), but by under 0.1 eV, too little for the method to settle.", "In HSE06, by the DFT code, at the same positions and without spin–orbit coupling, the layer's gap is 0.75 eV. The crystal's gap in HSE06 is 0.71 eV.", "The cell given is the layer's magnetic one, with 2 times the area of its chemical cell.", "The remaining notes are on the crystal's structure and ground state.", "The crystal lies 100 meV per atom above another structure of this formula, in space group C2/m too but 11% larger in volume.", "Calculated moments can open a gap as narrow as this crystal's in one that is really a metal, as r²SCAN's do in TaSe₂, though a real gap may also be wider."]}, "run_times": {"this_property": ["r²SCAN+rVV10 single point, 10 runs (12 atoms, spin-polarised): from 6 s (25 k-points, cell with vacuum) to 12 s (175 k-points) on 16 vCPUs (AMD EPYC), summing to 92 s.", "r²SCAN+rVV10 relaxation in a fixed cell, 4 runs (12 atoms, 25 k-points, spin-polarised, cell with vacuum, 4 steps): 6 to 10 s each on 16 vCPUs (AMD EPYC), summing to 35 s.", "r²SCAN+rVV10 single point with band energies, 3 runs (12 atoms, 25 k-points, spin-polarised, cell with vacuum): from 14 s (bands at 30 k-points) to 18 s (bands at 77 k-points) on 16 vCPUs (AMD EPYC), summing to 49 s.", "HSE06 single point with band energies, 4 runs (12 atoms, spin-polarised): from 20 s (36 k-points, bands at 3 k-points) to 43 s (12 k-points, bands at 4 k-points) on 16 vCPUs (AMD EPYC), summing to 1.9 min.", "HSE06 single point with band energies (12 atoms, 12 k-points, bands at 4 k-points, spin-polarised): 24 s on 32 vCPUs (AMD EPYC).", "PBEsol+U single point, 12 runs (12 atoms, spin-polarised): from 8 s to 18 s (both of those: 3×3×3 k-mesh) on 4 vCPUs, summing to 2.6 min.", "PBEsol+U search for the lowest filling of the orbitals, 2 runs (12 atoms, spin-polarised, light settings): 10 s (3×3×3 k-mesh) and 17 s (9 k-points, cell with vacuum) on 4 vCPUs (AMD EPYC).", "Together these used 1.7 vCPU-hours."]}}